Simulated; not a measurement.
{"formula": "RbYS2", "space_group": "R-3m", "property": "point defect", "of": {"defect": "N on S's site"}, "method": {"name": "r²SCAN+rVV10 supercell at one k-point, searched from several starting structures in PBEsol, corrected for its size, and set against HSE06's band edges", "program": "VASP 6.6.1, with our DFT code for the band edges and the permittivity, and pydefect 0.10.1 for the correction", "known_error": "Twenty-four acceptors' levels were 0.26 eV from measured ones on average, and mostly too deep; formation energies were 0.5 eV off for Schottky and Frenkel pairs, nearly all in halides, and a like calculation of neutral oxygen vacancies was 0.8 eV off."}, "notes": ["Charges from +3 to −1 were calculated, in a supercell of 48 atoms whose images lie 11.4 Å apart. There, at one mean-value k-point, away from Γ, VASP relaxed 18 defect structures with PBEsol, and then, with r²SCAN+rVV10, the best at each charge that the defect held. A relaxation stops, often at its first step in the second functional, once it is predicted to gain under 4 meV more in the first or 8 meV in the second, and that gain is counted. One that runs out of steps may have up to 50 meV left. The size correction (after Kumagai and Oba) uses a static permittivity of 7.2 to 12.4 by axis.", "N₂ is taken as no richer than at 1000 K and 1 bar, and all else is at 0 K.", "The remaining notes are on the crystal's structure and ground state.", "The gap in r²SCAN+rVV10 is typically 20 to 30% too narrow, by our tests."], "caution": "Some of these results are doubtful; see the notes after them.", "values": {"host_band_gap_eV": 3.27, "stable_charges": null, "transition_levels": [{"charges": "+2/+1", "above_valence_band_eV": null, "below_conduction_band_eV": null}, {"charges": "+1/0", "above_valence_band_eV": null, "below_conduction_band_eV": null}, {"charges": "0/-1", "above_valence_band_eV": 0.93, "below_conduction_band_eV": 2.33}], "formation_energy_with_fermi_level_at_valence_band_top_eV": {"+3": 1.34, "+2": 0.77, "+1": null, "0": 2.33, "-1": 3.26}, "formation_energy_with_fermi_level_in_mid_gap_eV": 1.63, "growth_for_these_energies": {"favours_the_defect": "most", "chemical_potentials_from_elements_at_0_K_eV": {"N": -1.03, "S": -2.56}, "in_equilibrium_with": ["N₂ gas at 1000 K and 1 bar", "solid Rb₂S from the Materials Project", "solid YN from the Materials Project"]}, "unpaired_electrons": {"+2": 1, "+1": 0, "0": 1, "-1": 0}, "capture_of_a_carrier": {"charge_before": 0, "captures": "electron", "zero_phonon_line_eV": 2.33, "relaxation_energy_eV": 0.81, "mean_phonon_energy_meV": 28, "huang_rhys_factor": 28.6, "classical_barrier_to_nonradiative_capture_eV": 0.71, "emission_peak_if_radiative_eV": 1.52, "emission_width_at_300_K_eV": 0.51}}, "structure": {"cell": {"a": 4.046, "c": 22.828}, "sites": [["Rb", "3a", 0, 0, 0], ["Y", "3b", 0, 0, 0.5], ["S", "6c", 0, 0, 0.2313]], "relaxed_in": "r²SCAN+rVV10", "starting_structure": "a measured one from the Crystallography Open Database"}, "ground_state": {"method": "r²SCAN+rVV10", "program": "our DFT code", "energy_above_hull_meV_per_atom": 0, "magnetic_order": "none"}, "notes_on_the_results": {"notes": ["Aligned by the mean electrostatic potential, HSE06's valence-band top lies 0.37 eV below r²SCAN+rVV10's, and its conduction-band bottom 0.24 eV above r²SCAN+rVV10's, whose gap is 2.66 eV with the supercell's settings. Unless it is said below, a deep level stays put while those edges move, so its depth changes by that edge's shift.", "At a charge of −1, it has 3 Y at 2.23 Å, where S had 3 Y at 2.76 Å and 3 Rb at 3.30 Å (of which 3 Rb are now 3.62 Å away), and lies 0.5 Å off the site. At a charge of 0, with one unpaired electron and 82% of the atoms' spin on one N, it has 3 Y at 2.37 Å, where S had 3 Y at 2.76 Å and 3 Rb at 3.30 Å (of which 3 Rb are now 3.71 Å away), and lies 0.6 Å off the site. At a charge of +2, with one unpaired electron and 67% of the atoms' spin on one N, it has 1 S at 1.70 Å and 2 Y at 2.29 Å, where S had 3 Y at 2.76 Å and 3 Rb at 3.30 Å (of which 3 Rb are now 3.99 to 5.01 Å away and 1 Y is now 3.74 Å away), and lies 1.9 Å off the site.", "At a charge of 0 the defect can capture an electron from the conduction-band bottom, which frees 2.33 eV. The atoms then move, by 2.9 amu^½ Å in mass-weighted distance, and give 0.81 eV to phonons, so the emission peaks at 1.52 eV. Of that relaxation, 0.24 eV is the correction for the cell's size, mostly for the ions' polarisation beyond it. The motion and its forces are only those within the cell. By the forces that set off that motion, the phonons' mean energy is 28 meV, and so the Huang–Rhys factor is 29. That makes the band 0.36 eV wide at half its height in the cold, and 0.51 eV at 300 K. The two states' parabolas cross 0.71 eV up, which is the classical barrier to capture without light. Any error in HSE06's gap passes into these energies. Stiff modes rule the phonons' mean energy, so the Huang–Rhys factor is a lower bound. In our tests in GaN, this method's emission peaks were 0.15 to 0.9 eV too low.", "The closed shell at a charge of +1 came out unstable beside a stable open one, from whose structure it wasn't started. So a lower form or spin of it may have been missed, and its energy and levels aren't settled.", "These numbers aren't settled, and are only for information. The charges that came out stable are +2, 0 and −1. With the Fermi level at the valence-band top, the formation energy came out at 1.73 eV at a charge of +1. Counted from the valence-band top, the runs put the level (+2/0) at 0.78 eV.", "Its structure at a charge of +1 isn't described here, and may differ by bonds that are broken or made. Only the nearest neighbours are listed, so longer bonds may be left out. HSE06 often makes so wide a gap too narrow, by a few tenths of an eV or, in the widest, by over 2 eV, so levels may lie further from one edge or both than is given, and one just inside the true gap may be missed. The edges' error also passes into the formation energies of charged states, and of those with a shallow or localised carrier."]}, "run_times": {"this_property": ["Our DFT code, r²SCAN single point, 2 runs (4 atoms): 4 s (100 k-points) and 6 s (392 k-points) on 4 vCPUs (AMD EPYC).", "Our DFT code, r²SCAN single point with band energies, 2 runs (4 atoms, 100 k-points): 4 s (bands at 8 k-points) and 6 s (bands at 68 k-points) on 4 vCPUs (AMD EPYC).", "Our DFT code, HSE06 single point (4 atoms, 100 k-points): 10 s on 16 vCPUs (AMD EPYC).", "Our DFT code, r²SCAN single point with band energies (4 atoms, 196 k-points, bands at 4 k-points): 5 s on 4 vCPUs (AMD EPYC).", "Our DFT code, r²SCAN DFPT Γ-point phonons, permittivity and Born charges with their ground state (4 atoms, 100 k-points, further k-points of its own for the field's response): 23 s on 4 vCPUs (AMD EPYC).", "pydefect, finite-size charge corrections, 21 runs: 2 to 4 s each on 4 vCPUs (AMD EPYC), summing to 46 s.", "Its runs, timed or not, include those on the perfect crystal, and any on an element, but not those behind its hull of competing phases."]}}